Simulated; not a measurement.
{"formula": "HgMn5Cl12", "space_group": "C2/m", "property": "band gap", "method": {"name": "HSE06, without phonons or spin–orbit coupling, but for the values that name the coupling", "program": "dft", "known_error": "We have no test on such magnets, and in our tests on 44 magnetic insulators of 3d metals HSE06 missed the measured gap by 0.7 eV on average."}, "notes": ["Whether the gap is direct is left open, since the calculated cell is nearly 3 copies of a smaller one, whose bands it folds together.", "Excitations within a partly filled d shell can absorb light far below this gap.", "That is with the moments along c, and is only an estimate, since a magnet's band edges may be other states in the two methods.", "The remaining notes are on the crystal's structure and ground state.", "r²SCAN+U+rVV10 can choose the wrong magnetic order, or give one to a crystal that really has none."], "caution": "The crystal's structure or ground state is in some doubt; see the notes after the results.", "structure": {"cell": {"a": 6.452, "b": 11.177, "c": 11.825, "beta": 79.53}, "sites": [["Hg", "2a", 0, 0, 0], ["Mn", "2d", 0, 0.5, 0.5], ["Mn", "4g", 0, 0.3333, 0], ["Mn", "4h", 0, 0.1667, 0.5], ["Cl", "4i", 0.2057, 0, 0.3816], ["Cl", "4i", 0.3905, 0, 0.8767], ["Cl", "8j", 0.2063, 0.3335, 0.3818], ["Cl", "8j", 0.1336, 0.1747, 0.1233]], "relaxed_in": "r²SCAN+U+rVV10 (U = 1.7 eV on Mn)", "starting_structure": "a calculated one from the Alexandria database"}, "values": {"band_gap_eV": 3.72, "gap_type": null, "least_direct_gap_eV": null, "band_gap_with_spin_orbit_eV": 3.71, "sizes_of_the_largest_moments_within_atomic_spheres_μB": {"Mn": 4.52}}, "ground_state": {"method": "r²SCAN+U+rVV10", "program": "dft", "energy_above_hull_meV_per_atom": 9, "band_gap_eV": 2.88, "band_gap_with_spin_orbit_eV": 2.87, "magnetic_order": "ferrimagnetic", "kind_of_order_is_decided_in_this_method": false}, "notes_on_the_results": {"notes": ["The gap with spin–orbit coupling is HSE06's, less the 0.01 eV that the coupling takes from the gap in r²SCAN+U+rVV10 on this structure.", "The remaining notes are on the crystal's structure and ground state.", "The magnetic order is undecided, since the lowest states are too close to rank with confidence."]}, "run_times": {"this_property": ["HSE06 single point with band energies (18 atoms, 24 k-points, bands at 6 k-points, spin-polarised): 47 s on 16 vCPUs (AMD EPYC)."]}}